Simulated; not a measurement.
{"formula": "Pt3Cu5", "space_group": "Cmmm", "property": "Bader charges", "method": {"name": "r²SCAN, with Bader's analysis of the density", "program": "our DFT code", "known_error": "In our tests on over 100 crystals, our DFT code's and VASP's mean charges of an element differed by 0.01 e in the median, and by about 0.3 e at most, in perchlorates, where our DFT code's match a calculation with all the electrons."}, "notes": ["Sites are numbered by element in the order of the structure's list, and are given only where an element's atoms differ by 0.05 e or more.", "A Bader charge is not an oxidation state: in a salt it's usually smaller, and in an alloy it also counts how the atoms share the space.", "Our own script averages the atoms' charges, and gives any maximum of the density on a bond between two like atoms of a non-metal or metalloid to those atoms.", "Electrons between the atoms, as in an electride, count as an atom's unless the density has a maximum there.", "The values leave out spin–orbit coupling."], "structure": {"cell": {"a": 7.248, "b": 7.577, "c": 3.795}, "sites": [["Pt", "2a", 0, 0, 0], ["Pt", "4j", 0, 0.2601, 0.5], ["Cu", "2b", 0.5, 0, 0], ["Cu", "4e", 0.25, 0.25, 0], ["Cu", "4h", 0.2494, 0, 0.5]], "relaxed_in": "r²SCAN", "starting_structure": "a calculated one from the Alexandria database"}, "values": {"mean_charges_e": {"Pt": -0.51, "Cu": 0.31}, "charges_of_unlike_sites_e": {"Pt1": -0.43, "Pt2": -0.55, "Cu1": 0.24, "Cu2": 0.32, "Cu3": 0.32}, "mean_basin_volumes_Å3": {"Pt": 17.2, "Cu": 10.6}}, "ground_state": {"method": "r²SCAN", "program": "our DFT code", "energy_above_hull_meV_per_atom": 18, "magnetic_order": "none"}, "run_times": {"this_property": ["Our DFT code, r²SCAN single point with Bader charges (8 atoms, 900 k-points): 40 s on 4 vCPUs (AMD EPYC)."]}}